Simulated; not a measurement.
{"formula": "SrCaZnSb2", "space_group": "Cmc2_1", "property": "lattice thermal conductivity", "of": {"temperature_K": 300}, "method": {"name": "the phonons' Boltzmann equation with three-phonon, four-phonon and isotope scattering, and wave-like tunnelling between branches, on forces from r²SCAN+rVV10", "program": "The DFT code, phono3py 4.13 and FourPhonon 1.3, with our own scripts for the force constants", "known_error": "In our test of r²SCAN near 300 K on 44 crystals that are bonded in three dimensions, it lay typically 13% above single crystals' measured values and 50% above polycrystals', and one in ten was off by a factor of 2."}, "notes": ["The crystal is taken as perfectly ordered, and any mixing of its elements on one kind of site, as in a solid solution, would usually lower the conductivity, and greatly if their masses differ widely.", "The conductivity is a mean over directions, for the perfect lattice as it is at 0 K, whether or not that survives to this temperature.", "The force constants were fitted to the forces in 142 randomly displaced supercells, with Born charges found by perturbation theory with r²SCAN.", "The strongest bonds set the cubic forces' share, which says little of a loosely held atom.", "The carriers' medians are weighted by the heat that each mode carries, and that of the free path needn't be the product of the other two. These medians follow whichever modes still carry the heat, so more scattering can raise them.", "Branches are counted from the lowest at each wavevector.", "The phonons' mesh has 810 wavevectors, and a listed mode's share of the heat is that of all its equivalent wavevectors together. The modes nearest Γ also stand for the longer waves that the mesh misses, so their shares, and those of the lowest frequencies, depend on the mesh.", "Tunnelling between branches is in the conductivity, and is left out of the shares of the heat and of the medians.", "An element's sites are numbered in the order in which the structure lists them.", "Wavevectors q are in the reciprocal axes of the conventional cell. After ≡ comes the shortest equivalent one.", "The values leave out spin–orbit coupling.", "The remaining notes are on the crystal's structure and ground state.", "With spin–orbit coupling a gap in r²SCAN+rVV10 is usually too narrow, so it needn't be nearer the real one than the gap without."], "caution": "The crystal's structure or ground state is in some doubt; see the notes after the results.", "structure": {"cell": {"a": 4.585, "b": 17.621, "c": 7.234}, "sites": [["Sr", "4a", 0, 0.202, 0], ["Ca", "4a", 0, 0.0168, 0.282], ["Zn", "4a", 0, 0.41, 0.1233], ["Sb", "4a", 0, 0.1629, 0.5261], ["Sb", "4a", 0, 0.4365, 0.5027]], "relaxed_in": "r²SCAN+rVV10", "starting_structure": "a calculated one from the Open Quantum Materials Database"}, "values": {"conductivity_W_per_m_K": 1.8, "conductivity_by_axis_W_per_m_K": {"a": 2.6, "b": 1.6, "c": 1.3}, "isotopically_pure_conductivity_W_per_m_K": 1.8, "conductivity_in_100_nm_grains_W_per_m_K": 1.4, "conductivity_by_axis_within_one_100_nm_grain_W_per_m_K": {"a": 1.9, "b": 1.3, "c": 1.1}, "frequency_below_which_heat_is_carried_in_100_nm_grains_cm-1": {"50%": 59, "90%": 151}, "percent_of_heat_by_the_lowest_three_branches_in_100_nm_grains": 50, "lattice_thermal_diffusivity_mm2_per_s": 1.3, "isochoric_heat_capacity_MJ_per_m3_K": 1.37, "heat_carriers": {"median_free_path_nm": 15, "median_speed_km_per_s": 1.8, "median_lifetime_ps": 8.3, "percent_of_heat_capacity_that_carries_half_the_heat": 1.6}, "frequency_below_which_heat_is_carried_cm-1": {"50%": 46, "90%": 129}, "percent_of_heat_by_frequency_cm-1": {"0 to 20": 14, "20 to 40": 32, "40 to 60": 16, "60 to 80": 12, "80 to 100": 6, "100 to 120": 8, "120 to 140": 3, "140 to 160": 2, "160 to 180": 1, "180 to 200": 3, "over 200": 3}, "percent_of_heat_by_branch": {"1": 16, "2": 20, "3": 25, "4": 5, "5": 2, "6": 3, "7 to 30": 29}, "modes_that_carry_the_most_heat": [{"branch": 3, "at": "q = (1/15, 0, 0)", "equivalent_wavevectors": 2, "frequency_cm-1": 21, "speed_km_per_s": 4.3, "lifetime_ps": 76, "percent_of_heat": 4.7}, {"branch": 3, "at": "q = (1/15, 1/3, 1/9)", "equivalent_wavevectors": 8, "frequency_cm-1": 39, "speed_km_per_s": 4.0, "lifetime_ps": 12, "percent_of_heat": 2.4}, {"branch": 1, "at": "q = (1/15, 0, 0)", "equivalent_wavevectors": 2, "frequency_cm-1": 12, "speed_km_per_s": 2.5, "lifetime_ps": 110, "percent_of_heat": 2.3}, {"branch": 3, "at": "q = (1/15, 0, 1/9)", "equivalent_wavevectors": 4, "frequency_cm-1": 29, "speed_km_per_s": 4.0, "lifetime_ps": 24, "percent_of_heat": 2.3}, {"branch": 2, "at": "q = (0, 0, 1/9)", "equivalent_wavevectors": 2, "frequency_cm-1": 13, "speed_km_per_s": 2.5, "lifetime_ps": 95, "percent_of_heat": 2.1}, {"branch": 3, "at": "q = (1/15, 1/3, 0)", "equivalent_wavevectors": 4, "frequency_cm-1": 35, "speed_km_per_s": 4.3, "lifetime_ps": 13, "percent_of_heat": 1.7}, {"branch": 3, "at": "q = (0, 1/3, 0)", "equivalent_wavevectors": 2, "frequency_cm-1": 25, "speed_km_per_s": 3.8, "lifetime_ps": 23, "percent_of_heat": 1.6}, {"branch": 3, "at": "q = (0, 1/3, 1/9)", "equivalent_wavevectors": 4, "frequency_cm-1": 29, "speed_km_per_s": 3.4, "lifetime_ps": 18, "percent_of_heat": 1.5}], "heat_capacity_weighted_anharmonic_linewidth_percent_of_frequency": 1.8, "cubic_forces_at_classical_thermal_displacements_percent_of_harmonic": 20, "four_phonon_percent_of_heat_carrying_phonons_scattering": 12, "tunnelling_percent_of_conductivity": 8}, "ground_state": {"method": "r²SCAN+rVV10", "program": "dft", "energy_above_hull_meV_per_atom": 0, "magnetic_order": "none"}, "notes_on_the_results": {"notes": ["The conductivity would be 14% higher without four-phonon scattering, and unchanged in the relaxation-time approximation.", "Our own correction for the longest sound waves, which phono3py's mesh samples poorly, gives 10% of the conductivity.", "The grains' walls are taken to scatter every phonon. The conductivity in grains includes 0.15 W/(m K) of tunnelling, which was calculated again with the walls' scattering added to the modes' widths. The values by axis within one grain include tunnelling.", "Tunnelling isn't calculated again for the mean values without four-phonon scattering and with one isotope of each element, but is held at 0.15 W/(m K).", "By the fitted force constants, the lowest optical mode at Γ is 55 cm⁻¹, moving the atoms mostly along c, with 67% of its kinetic energy on Sr, 16% on Zn and 13% on Sb (12% on Sb2); and the lowest mode of the waves that double the cell, at the zone-boundary point q = (1, 0, 0) ≡ (0, 1, 0), is 27 cm⁻¹, moving the atoms mostly along c, with 64% of its kinetic energy on Sb (38% on Sb2 and 26% on Sb1), 22% on Zn and 11% on Ca. Under 40 cm⁻¹ the fit can be off by tens of cm⁻¹, and can hide a weak instability. A mode can be low because its atoms are heavy, so these shares needn't show which atom is held most loosely.", "A separate calculation of its harmonic spectrum, by frozen waves, found no imaginary mode at its own wavevectors.", "The remaining notes are on the crystal's structure and ground state.", "In r²SCAN+rVV10, a gap as narrow as this crystal's is often half the real one, or less."]}, "run_times": {"this_property": ["Drawing of randomly displaced supercells: 1 s on 4 vCPUs (AMD EPYC).", "r²SCAN+rVV10 single point, 146 runs: from 15 s (30 atoms, 24 k-points) to 77 s (50 atoms, 40 k-points) on 16 vCPUs, summing to 81 min.", "r²SCAN DFPT permittivity and Born charges with their ground state (10 atoms, 160 k-points, 630-point k-mesh for the density and further k-points of its own for the field's response): 1.7 min on 16 vCPUs (AMD EPYC).", "phono3py and FourPhonon, phonon Boltzmann transport with three-phonon scattering and randomly sampled four-phonon processes, after a fit of force constants to given forces (10 atoms, 810 three-phonon q-points): 3.2 min on 16 vCPUs (AMD EPYC).", "Together these used 23 vCPU-hours."]}}